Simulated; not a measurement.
{"formula": "C10H6N2S2", "space_group": "C2/c", "property": "relaxed structure and formation energy", "method": {"name": "r²SCAN+rVV10", "program": "dft", "known_error": "On molecular and organic crystals with hydrogen in our tests, none with a Hubbard U, it put 14 formation energies 0.1 eV per atom below their measured enthalpies, and made volumes 5% too small, on average. Its competing phases and elements may have used any of our builds. Put on one zero, their energies agreed within 0.13 meV per atom in nine of ten, but about one magnetic run in fifty ended in another state."}, "notes": ["The hull is built from a list of measured and predicted phases of these elements, in the same method. Most of those were relaxed by a learned potential and then loosely by DFT, which in a few left the potential's cell as it was.", "The formation energy leaves out zero-point energy, which matters with so much hydrogen.", "The cohesive energy is relative to free atoms, and not to free molecules.", "An organic compound can lie far above the hull and still keep, since its bonds change only over high barriers.", "The groups are judged by their atoms' distances, and leave out bonds to metals.", "A label such as C1 counts that element's sites, in the structure's order.", "The formation energy is relative to graphite, H₂ molecules, N₂ molecules and orthorhombic S₈.", "Our list of phases has no other structure of this formula, so none was compared."], "caution": "Some of these results are doubtful; see the notes after them.", "values": {"formation_energy_eV_per_atom": 0.093, "energy_above_hull_meV_per_atom": 256, "cohesive_energy_eV_per_atom": 5.25, "band_gap_eV": 1.67, "gap_is_direct": false, "least_direct_gap_eV": 1.83, "density_g_per_cm3": 1.68, "volume_Å3_per_atom": 10.79, "magnetic_order": "none", "covalent_groups_of_non_metals_per_formula_unit": {"C10H6N2S2": 1}, "dimensions_of_bonding": 0, "is_polar": false, "nearest_neighbours_Å": {"C–H": 1.08, "C–N": 1.33, "C–C": 1.39, "C–S": 1.76}, "neighbours": {"C1": "3 C (1 at 1.40, 1 at 1.41 and 1 at 1.47 Å)", "C2": "2 C at 1.39 and 1.41 Å (120° apart) and 1 S at 1.76 Å", "C3": "1 H at 1.08 Å and 2 C at 1.39 and 1.40 Å (C–C–C 120°)", "C4 and C5": "1 H at 1.09 Å, 1 N at 1.33 to 1.34 Å and 1 C at 1.39 Å (N–C–C 123°)", "H1, H2 and H3": "1 C at 1.08 to 1.09 Å", "N": "2 C at 1.33 and 1.34 Å (117° apart)", "S": "1 C at 1.76 Å and 1 S at 2.06 Å (C–S–S 97°)"}, "lowest_mixture_of_other_formulas": [{"formula": "C", "share_of_atoms": 0.483}, {"formula": "(NH4)2S5", "space_group": "P2_1/c", "share_of_atoms": 0.25, "formation_energy_eV_per_atom": -0.3, "structure_is_from": "the Materials Project"}, {"formula": "(NH4)2S", "space_group": "Fm-3m", "share_of_atoms": 0.183, "formation_energy_eV_per_atom": -0.377, "structure_is_from": "OQMD"}, {"formula": "C3H6N6", "space_group": "P2_1/c", "share_of_atoms": 0.083, "formation_energy_eV_per_atom": -0.23}], "energy_above_that_mixture_meV_per_atom": 256}, "measured": ["Measured at 150 K: a = 12.345 Å, b = 7.289 Å, c = 10.320 Å and β = 105.90° (Benniston et al., Organic letters, 2012; COD 1503543). The relaxed volume is 3.3% smaller. In the measured cell, the relaxed fractional coordinates put every atom but H within 0.04 Å of its measured place, and every H within 0.18 Å. A measured place of H is often rough, above all where it was found with X-rays, which hardly see H and put it too near the atom that it is bonded to.", "Measured: volume 11.16 Å³/atom (150 K, diffraction)."], "structure": {"cell": {"a": 12.199, "b": 7.239, "c": 10.219, "beta": 106.91}, "sites": [["C", "8f", 0.0432, 0.0195, 0.2126], ["C", "8f", 0.0672, 0.1768, 0.1449], ["C", "8f", 0.1066, 0.1387, 0.7053], ["C", "8f", 0.1475, 0.1661, 0.0723], ["C", "8f", 0.1841, 0.1371, 0.6291], ["H", "8f", 0.0965, 0.2633, 0.7593], ["H", "8f", 0.1668, 0.2891, 0.0219], ["H", "8f", 0.2321, 0.261, 0.6211], ["N", "8f", 0.2044, 0.012, 0.0625], ["S", "8f", 0.0066, 0.3852, 0.353]], "relaxed_in": "r²SCAN+rVV10", "before_relaxation": {"source": "a measured one from the Crystallography Open Database", "space_group": "C2/c", "cell": {"a": 12.345, "b": 7.289, "c": 10.32, "beta": 105.9}, "sites": [["C", "8f", 0.0433, 0.0199, 0.2122], ["C", "8f", 0.0667, 0.1759, 0.1456], ["C", "8f", 0.1055, 0.1361, 0.7042], ["C", "8f", 0.1467, 0.1666, 0.0736], ["C", "8f", 0.1829, 0.1332, 0.6288], ["H", "8f", 0.0951, 0.2448, 0.7502], ["H", "8f", 0.1614, 0.2743, 0.0295], ["H", "8f", 0.2234, 0.2425, 0.6236], ["N", "8f", 0.2037, 0.0152, 0.0632], ["S", "8f", 0.0066, 0.383, 0.3515]]}}, "notes_on_the_results": {"notes": ["DFT reaches this structure both by itself and after a learned potential has taken the relaxation's first steps. No distortion of lower symmetry was looked for, except any that an order of spins or orbitals brings, so the crystal may be unstable against one.", "The strongest bonds, judged by their lengths, form separate C₁₀H₆N₂S₂ groups, and the shortest contact between those is H–H at 2.27 Å. Between atoms other than H it is C–C at 3.43 Å.", "No moments survive from a start with parallel spins.", "The band gap is indirect, from a point near k = (0, 0.55, 0) to the zone-boundary point k = (1, 0, 0). The least direct gap lies at the zone-boundary point k = (1, 0, 0). Here k is in the reciprocal axes of the conventional cell.", "In our tests on crystals of molecules, so narrow a gap in r²SCAN+rVV10 was typically 25 to 40% narrower than HSE06's, which may itself be too narrow."]}, "run_times": {"relaxation_and_ground_state": ["The learned potential PET-MAD, first guess at the structure, which DFT may not use (40 atoms): 20 s on 4 vCPUs (Intel Xeon).", "r²SCAN+rVV10 single point, 2 runs (40 atoms, 24 k-points, spin-polarised): 6 to 14 s each on 16 vCPUs (AMD EPYC).", "r²SCAN+rVV10 relaxation, 5 runs (40 atoms): from 8 s (24 k-points, 2 steps) to 14 s (18 k-points, 6 steps) on 16 vCPUs, summing to 60 s.", "r²SCAN+rVV10 single point with band energies, 3 runs (40 atoms, 24 k-points): from 7 s (bands at 15 k-points) to 15 s (bands at 79 k-points) on 16 vCPUs, summing to 32 s.", "Together these used 31 vCPU-minutes."]}}